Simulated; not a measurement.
{"formula": "BaPdRuO6", "space_group": "P312", "property": "electric field gradients and quadrupole couplings", "method": {"name": "r²SCAN", "program": "dft", "known_error": "In our tests on 74 crystals, none a known magnet or with a U, 83 quadrupole couplings lay typically 10% from the measured ones, but small ones can be far off, and in four salts with nearly degenerate d orbitals Fe's Mössbauer splittings were mostly 1.6 to 3 times too large."}, "notes": ["The gradients are for atoms at rest. Vzz is the tensor's principal value of largest size. A coupling is the size of eQVzz/h, for the isotope's tabulated quadrupole moment Q (Stone, IAEA, INDC(NDS)-0833, 2021).", "The remaining notes are on the crystal's structure and ground state.", "Without a U, r²SCAN can turn an insulating oxide or halide with moments into a metal.", "r²SCAN can give a metal moments that are too large, or that the real one lacks, and can choose the wrong order."], "caution": "Some of these results are doubtful; see the notes after them.", "values": {"sites": {"Ba": {"Vzz_1e21_V_per_m2": -8.48, "asymmetry": 0.26, "isotope": "137Ba", "quadrupole_coupling_size_MHz": 48.4, "highest_NQR_line_MHz": 24.5}, "Pd": {"Vzz_1e21_V_per_m2": null}, "Ru": {"Vzz_1e21_V_per_m2": 6.12, "asymmetry": 0.76, "isotope": "101Ru", "quadrupole_coupling_size_MHz": 68.1, "highest_NQR_line_MHz": 18.7}, "O": {"Vzz_1e21_V_per_m2": -8.27, "asymmetry": 0.77, "isotope": "17O", "quadrupole_coupling_size_MHz": 5.12, "highest_NQR_line_MHz": 1.41}}}, "structure": {"cell": {"a": 5.226, "c": 5.678}, "sites": [["Ba", "1a", 0, 0, 0], ["Pd", "1d", "1/3", "2/3", 0.5], ["Ru", "1f", "2/3", "1/3", 0.5], ["O", "6l", 0.3882, 0.0092, 0.6896]], "relaxed_in": "r²SCAN", "starting_structure": "a calculated one from the Alexandria database"}, "ground_state": {"method": "r²SCAN", "program": "dft", "energy_above_hull_meV_per_atom": 43, "magnetic_order": "ferromagnetic"}, "notes_on_the_results": {"notes": ["In 10²¹ V/m², Vzz comes out as +1.83 (asymmetry 0.22) at Pd. That isn't given as a value, since it's what is left of large parts that cancel, on which our codes have disagreed.", "By Löwdin's projections, O's p orbital along the axis of Vzz holds 1.75 electrons, and the two across it 1.54 each on average. These counts move charge from anions to cations, so they compare only between sites with like neighbours, and to about 0.03 electron. In our tests such counts followed large changes of a gradient, but not always those of about 10%.", "At Ba and Ru, a coarser mesh of k-points may change the gradient by up to a quarter, or by 0.04 × 10²¹ V/m² where it is small.", "The gradients are those of the magnetic state, whose order, uneven filling of the orbitals or slight distortion can give a site a gradient or an asymmetry that the structure's symmetry forbids. Where it makes a site's atoms differ, the largest is given. Vzz runs from −8.27 to +7.74 at O. An NQR line leaves out the hyperfine field of that order, which would split it.", "The remaining notes are on the crystal's structure and ground state.", "A distortion to a lower symmetry strains the crystal by up to 1.0% and shifts atoms by up to 0.03 Å, which is averaged out in the structure that is given.", "The ground state leaves out spin–orbit coupling, which is strong on Ru, and can change or remove the moments, and with them the order and any gap."]}, "run_times": {"this_property": ["r²SCAN single point with electric field gradients, 2 runs (9 atoms, spin-polarised): 1.9 min (1,440 k-points) and 6.5 min (3,168 k-points) on 16 vCPUs.", "r²SCAN single point (9 atoms, 672 k-points, spin-polarised): 51 s on 16 vCPUs (AMD EPYC).", "Together these used 2.4 vCPU-hours."]}}